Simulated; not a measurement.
{"formula": "SrNb2V2O11", "space_group": "Cm", "property": "band gap under pressure", "method": {"name": "r²SCAN, from cells of slightly less and more volume with the shape and atoms relaxed, at 0 K", "program": "dft", "known_error": "In our tests of r²SCAN on nine mostly stiff crystals without moments, the gap's dE/d ln V was on average 1.0 eV from the measured one and its dE/dP 7 meV per GPa, though a soft crystal's error per GPa can be many times that."}, "notes": ["The remaining notes are on the crystal's structure and ground state.", "In our tests on thirteen oxides of pentavalent V, the gap in r²SCAN was from 13% narrower than the measured one to 30% wider, and more often wider."], "caution": "Some of these results are doubtful; see the notes after them.", "values": {"gap_slope_with_pressure_meV_per_GPa": null, "gap_slope_with_log_volume_eV": null, "least_direct_gap_slope_with_log_volume_eV": null, "hydrostatic_bulk_modulus_GPa": 74.2}, "structure": {"cell": {"a": 9.524, "b": 5.552, "c": 9.503, "beta": 109.21}, "sites": [["Sr", "2a", 0, 0, 0], ["Nb", "2a", 0.0863, 0, 0.3896], ["Nb", "2a", 0.827, 0, 0.6116], ["V", "2a", 0.366, 0, 0.1851], ["V", "2a", 0.5735, 0, 0.8156], ["O", "2a", 0.2328, 0, 0.2717], ["O", "2a", 0.2718, 0, 1.0065], ["O", "2a", 0.5984, 0, -0.0058], ["O", "2a", 0.7466, 0, 0.7897], ["O", "2a", 0.9266, 0, 0.4685], ["O", "4b", 0.1918, 0.2505, 0.5165], ["O", "4b", 0.4746, 0.2593, 0.2262], ["O", "4b", 0.4743, 0.2592, 0.7444]], "relaxed_in": "r²SCAN", "starting_structure": "a calculated one from the Open Quantum Materials Database"}, "ground_state": {"method": "r²SCAN", "program": "dft", "energy_above_hull_meV_per_atom": 0, "band_gap_eV": 2.73, "magnetic_order": "none"}, "notes_on_the_results": {"notes": ["With 2% less and more volume (steps of 0.02 in ln V), and the shape and atoms relaxed, the pressure changes by +1.56 and −1.41 GPa, which is a bulk modulus of 74.2 GPa. Each 1% of volume changes a by 0.32%, b by 0.18% and c by 0.52%, and the angles too.", "The r²SCAN gap changes by +55 meV when squeezed and by −34 meV when stretched. Those make no single slope. The squeezed side alone gives a dE/d ln V of −2.74 eV and the stretched side −1.69, and neither counts as a result.", "The least direct gap changes by +55 meV when squeezed and by −34 meV when stretched. Those make no single slope. The squeezed side alone gives a dE/d ln V of −2.74 eV and the stretched side −1.69, and neither counts as a result.", "Its elastic constants didn't settle whether the structure is mechanically stable, and these results are for it with its symmetry kept."]}, "run_times": {"this_property": ["r²SCAN relaxation in a fixed cell, 9 runs (16 atoms, 192 k-points): from 69 s (9 steps) to 3.7 min (11 steps) on 16 vCPUs (AMD EPYC), summing to 16 min.", "r²SCAN single point with band energies, 3 runs (16 atoms, bands at 61 k-points): from 7 s (48 k-points) to 17 s (32 k-points) on 16 vCPUs, summing to 32 s.", "Together these used 4.4 vCPU-hours."]}}